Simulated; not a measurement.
{"formula": "Mg4AgIn5", "space_group": "P4/mmm", "property": "orbital make-up of the electronic states", "method": {"name": "r²SCAN, with Löwdin's projections of the states", "program": "our DFT code", "known_error": "In our tests on 61 crystals, our DFT code and VASP agreed within 0.05 eV on a centre and 1 point on a share nine times in ten, but another choice of orbitals often changes a share by 10 to 60% of itself, and typically moves a centre by 0.1 eV, or by 0.3 for an early metal's d and 0.7 for a metal's p."}, "notes": ["Our DFT code projects the states on free atoms' orbitals, made orthogonal by Löwdin's method, and our own script averages over energy, so counts and shares are approximate.", "A shell's centre is the mean energy of the middle 80% of its filled states, over all its element's atoms, and its marks are the means around their 10% and 90% points. Its count includes its share of the bonds, so a formally empty shell has one too.", "Energies are from the Fermi level, and states are counted down to −12 eV, or −17 for In 5s and In 5p. A shell may have gaps between its marks, so its centre is a mean and needn't be a level. Weight in a distant band can pull a mark far out, and the centre too.", "Densities of states are of both spins, and are converged to about 5%, except beside narrow peaks and in dips. Those at the Fermi level are averaged over about 0.1 eV, so beside a steep edge they take in its tail.", "The rest of the states lies in shells that aren't named, such as most elements' outer s, or in no orbital, as between the atoms. Most metals' empty p shells aren't projected on, so their neighbours' counts and shares take in part of that weight.", "These states are calculated without spin–orbit coupling, which would split In 5p."], "caution": "The crystal's structure or ground state is in some doubt; see the notes after the results.", "structure": {"cell": {"a": 3.192, "c": 21.721}, "sites": [["Mg", "2g", 0, 0, 0.1947], ["Mg", "2g", 0, 0, 0.3984], ["Ag", "1a", 0, 0, 0], ["In", "1d", 0.5, 0.5, 0.5], ["In", "2h", 0.5, 0.5, 0.0928], ["In", "2h", 0.5, 0.5, 0.2967]], "relaxed_in": "r²SCAN", "starting_structure": "a calculated one from the Alexandria database"}, "values": {"filled_shells": {"Ag 4d": {"electrons_per_atom": 9.8, "centre_eV": -5.24, "lower_mark_eV": -6.2, "upper_mark_eV": -4.3}, "In 5s": {"electrons_per_atom": 1.4, "centre_eV": -5.46, "lower_mark_eV": -8.5, "upper_mark_eV": -1.4}, "In 5p": {"electrons_per_atom": 2.7, "centre_eV": -3.12, "lower_mark_eV": -6.9, "upper_mark_eV": -0.6}}, "states_at_the_fermi_level_per_eV_per_atom": 0.33, "mean_states_per_eV_per_atom_in_ranges_from_the_fermi_level": {"−1.5 to 0 eV": 0.36, "−0.3 to 0 eV": 0.35, "0 to 0.3 eV": 0.33, "0 to 1.5 eV": 0.36}, "shares_at_the_fermi_level_percent": {"In 5p": 57, "In 5s": 14, "Ag 4d": 1, "the rest": 27}, "states_at_the_fermi_level_per_eV_per_atom_of_its_element": {"Ag 4d": 0.049, "In 5s": 0.096, "In 5p": 0.38}}, "ground_state": {"method": "r²SCAN", "program": "our DFT code", "energy_above_hull_meV_per_atom": 24, "magnetic_order": "none"}, "notes_on_the_results": {"notes": ["Within 1.5 eV of the Fermi level the density of states, per eV and atom and averaged over about 0.1 eV, is highest (0.40) at the upper end of that range. Within 1.5 eV of the Fermi level it is lowest (0.31) at +0.35 eV.", "The remaining notes are on the crystal's structure and ground state.", "The crystal's relaxation moved far from the starting structure."]}, "run_times": {"this_property": ["Our DFT code, r²SCAN single point with density of states (10 atoms, 363 k-points, 1,323-point k-mesh for the density of states): 15 s on 16 vCPUs (AMD EPYC)."]}}